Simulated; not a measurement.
{"formula": "Cr5Rh6Al", "space_group": "Immm", "property": "Bader charges", "method": {"name": "r²SCAN, with Bader's analysis of the density", "program": "our DFT code", "known_error": "In our tests on over 100 crystals, our DFT code's and VASP's mean charges of an element differed by 0.01 e in the median, and by about 0.3 e at most, in perchlorates, where our DFT code's match a calculation with all the electrons."}, "notes": ["Sites are numbered by element in the order of the structure's list, and are given only where an element's atoms differ by 0.05 e or more.", "A Bader charge is not an oxidation state: in a salt it's usually smaller, and in an alloy it also counts how the atoms share the space.", "Our own script averages the atoms' charges, and gives any maximum of the density on a bond between two like atoms of a non-metal or metalloid to those atoms.", "Electrons between the atoms, as in an electride, count as an atom's unless the density has a maximum there.", "The remaining notes are on the crystal's structure and ground state.", "r²SCAN puts the magnetic metals Cr, Fe and Co too low in energy beside many of their compounds, so one that has been made can seem unstable, most of all where that element is among its competing phases.", "r²SCAN can give a metal moments that are too large, or that the real one lacks, and can choose the wrong order.", "r²SCAN's large moments on Cr made several metals' volumes over 5% too large in our tests."], "structure": {"cell": {"a": 3.974, "b": 6.937, "c": 11.827}, "sites": [["Cr", "2a", 0, 0, 0], ["Cr", "4i", 0, 0, 0.3188], ["Cr", "4j", 0.5, 0, 0.154], ["Rh", "4h", 0, 0.2244, 0.5], ["Rh", "8l", 0, 0.2632, 0.1666], ["Al", "2d", 0.5, 0, 0.5]], "relaxed_in": "r²SCAN", "starting_structure": "a calculated one from the Alexandria database"}, "values": {"mean_charges_e": {"Cr": 0.85, "Rh": -1.04, "Al": 2.0}, "charges_of_unlike_sites_e": {"Cr1": 0.8, "Cr2": 0.9, "Cr3": 0.82, "Rh1": -1.18, "Rh2": -0.97}, "mean_basin_volumes_Å3": {"Cr": 10.3, "Rh": 17.7, "Al": 5.2}}, "ground_state": {"method": "r²SCAN", "program": "our DFT code", "energy_above_hull_meV_per_atom": 35, "magnetic_order": "antiferromagnetic"}, "run_times": {"this_property": ["Our DFT code, r²SCAN single point with Bader charges (24 atoms, 288 k-points, spin-polarised): 2.3 min on 16 vCPUs (Intel Xeon)."]}}